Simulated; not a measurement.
{"film": "amorphous In–Zn oxide (In:Zn = 1:3)", "defect": "one added O", "series": "Added O atoms in amorphous In–Zn oxide (In:Zn = 1:3), from site to site", "method": "Plane-wave PAW DFT in our DFT code, at the one k-point (¼, ¼, ¼) and at the film's own fixed lattice. r²SCAN found the structures, with the middle of a smooth cutoff at 330 eV in the searches and then at 540 eV. HSE06, DD-PBE0 and HISS are single points at those structures, at 510 eV. DD-PBE0 has 1/ε∞ = 0.252 of exact exchange, by the film's calculated ε∞, and HISS is a double range-separated hybrid. An even number of electrons was relaxed without spin, and then tested for a lower magnetic state in r²SCAN, but in the hybrids only at a peroxide's saddles with a narrow gap. \"HSE06, relaxed\" is no single point, but has each structure converged again in HSE06. At each charge DFT relaxed starting structures about the site. Where a first round of those gave a form of the wanted sort, with an even number of electrons, a learned potential proposed more. The lowest form of that sort was taken, which needn't be the lowest in the cell. Where hops were searched, it then settled, step by step, into any lower minimum that it reaches with its charge kept, either over less than 0.2 eV or, if that minimum is no hop away, by a way no higher than its lowest hop. The film wasn't annealed about it. At −2 the added O is an oxide ion like the rest, and is taken to be the one that is left over when all O are matched to the perfect film's sites by the least movement. At 0 two O are bonded, as a peroxide. The first starts lay within about 3.5 Å of the chosen O, and were followed wherever they relaxed to. The charge −1, which has one hole within 4.2 Å of the added O, was searched from their forms. A single hole counts as trapped if two atoms have at least 0.45 of its spin in r²SCAN, by Hirshfeld's moments. r²SCAN tends to spread a hole, and to distort the film too little about it. It may find none where a hybrid would, and the hybrids' single points may bind one too weakly. That, or a missed form, would make the correlation energy U too low. So a hole was also relaxed in HSE06 directly, with the metals pushed back from one O near the defect, and the spin set there. It began from r²SCAN's lowest minimum, or from the form with no hole, and r²SCAN's starts may include its result. In \"HSE06, relaxed\", levels and comparisons between sites take the lower of the two forms, unless that hole went over 4.2 Å away. Where it's over 0.1 eV the lower, those comparisons leave out the other methods' values that involve this charge, as a film's means always do. They leave out those values in every method where HSE06's hole didn't stay at the defect, and r²SCAN's lies over 0.2 eV above one that spread or went elsewhere. A formation energy has the Fermi level at the same method's conduction edge, counts O from ½O₂ at rest, and has Kumagai and Oba's correction for a charge's images. A level (q/q′) is the Fermi level at which those charges' lowest forms tie. Unless they say otherwise, levels are counted from the same method's conduction edge in the perfect cell, with its atoms at rest, so a positive one is in the band. The valence edge is that cell's highest filled level, and a level under it means that the holes would rather be in the band. Two charges' forms may lie at different places, and what is calculated from both then includes the energy of that move. The edges are from a 2×2×2 mesh through Γ. Electrons that spread over more than a quarter of the atoms are the band's, and give no value. Atoms' charges and spins, lengths and harmonic wavenumbers are r²SCAN's, the last with all but the defect's own atoms held. A free energy adds the ideal gases, those atoms' modes and an O₂'s spin states, less the chosen O's three modes for each O of the film that those atoms include or replace, and no other change in the film's vibrations or edges. To see whether the glass itself had relaxed, each of r²SCAN's forms was undone and relaxed, which can miss a gain. A form one hop away wasn't, and may include one. It's the end of a hop that was recorded, and others may end lower. In, Ga and Zn count as bonded to O, F or N within 2.65, 2.35 and 2.5 Å, and to Cl within 0.35 more. Two anions are bonded within 2.1 Å, or 2.3 with Cl. A metal's count of O leaves out an added O₂. Its bond to O is broken or made if it passes that length by 0.15 Å on both sides. Coordinates are in Å from the middle of the defect's anions, or from the O that has most of a lone hole, as are a form's distances to the chosen site and to other forms. The film's change leaves out any atom that is added or taken out, with its bonds.", "film's_making": "The film is modelled by 7 cubic, periodic and stoichiometric cells of 153 atoms, with no surface and no hydrogen of their own. A learned potential cooled each from a melt, at 30 K/ps from 1,900 to 700 K, at no pressure. Most compositions were cooled more slowly, but those like this one then tend to crystallise. 3 more of this film's cells were dropped for beginning to crystallise. r²SCAN relaxed the cells to zero pressure, though a cube keeps a shear stress of about 1 GPa, and aged them: it put a vacancy (neutral, and +2) or a proton at each O, or a hydride beside each metal atom, relaxed, undid that and relaxed again, and kept any form that was over 0.04 eV lower with no O–O or metal–metal bond. A wider search can still find lower ones. A sputtered or ALD film isn't made so, and its structure may differ.", "known_errors": "At 30 sites of ten such defects in three compositions, r²SCAN's search was repeated with up to twice the starts and other random shakes. Of their 55 forms, 51 kept their energy within 0.05 eV. The other four differed by 0.3 to 0.5 eV (20 to 35% of r²SCAN's mean gap), two each way, so a search can miss a lower form. In cells four times as large, relaxed again in r²SCAN at the lower cutoff and with no new search, 55 formation energies moved by 0.13 eV, and 39 levels by 0.12 (root mean squares; both about 9% of that gap). Those of charged added O, of two holes and of two trapped electrons moved by up to 0.5. At the same structures, 16 r²SCAN levels differed in VASP by 0.04 eV, and 47 formation energies by 0.08 (root mean squares; 3 and 6% of that gap). From each method's conduction edge, 27 two-electron levels of added O, and of N, F or Cl in an O's place, lay on average 0.60 eV higher in r²SCAN than in the RPA with G₀W₀'s edge, and 0.42 higher in HSE06 (20 and 14% of G₀W₀'s gap). DD-PBE0's and HISS's differed from the RPA's by 2 and 4% of it (root mean squares).", "lab_check": "No energy or level of this defect in an amorphous film was compared with a measurement, so those and their trends with composition are unchecked. We found no sound measured energy of a peroxide of In, Ga or Zn. In crystals, the enthalpies of making Li₂O₂, SrO₂ and BaO₂ from their metals' oxides and O₂ were compared with measured ones, at 298 K and with r²SCAN's harmonic modes. HSE06's were too high by 0.29 eV for each added O (a root mean square; 49% of their size), which misses our bar of 0.2 eV, DD-PBE0's by 49%, HISS's by 41% and r²SCAN's by 27%. HSE06's changes between metals were off by 17% of the measured changes, within our bar of 50%. HSE06's gap of amorphous InGaZnO₄ is 21% under measured ones, and DD-PBE0's and HISS's are 8 to 9% over.", "cell": {"atoms": "In18 Zn54 O81", "side_Å": 12.42, "film's_density_g/cm³": 6.03}, "site": "cell 7, site 129, an O that was chosen at random, apart from its cell's others", "cell's_gap_eV": {"r²SCAN": 0.84, "HSE06": 1.93, "DD-PBE0": 2.64, "HISS": 2.81, "HSE06, relaxed": 1.99}, "calculated_static_permittivity_in_the_correction": 13.3, "charges": [{"charge": "0", "starting_structures": "54", "it_is": "a peroxide ion", "bonds": ["O–O at 1.489 Å"], "its_anions": [{"atom": "O", "its_metals_(and_how_many_O_each_has)": "Zn at 2.08 Å (5 O), In at 2.27 Å (6 O)", "Bader_charge_e": -0.68}, {"atom": "O", "its_metals_(and_how_many_O_each_has)": "Zn at 2.02 Å (4 O), Zn at 2.02 Å (4 O), Zn at 2.05 Å (4 O)", "Bader_charge_e": -0.75}], "from_the_chosen_site_Å": 3.37, "film's_change": {"furthest_move": "Zn by 0.70 Å", "move_over_0.5_Å": "1 Zn", "bonds_broken": "1 Zn–O", "bonds_made": "1 Zn–O"}, "atoms_within_3.5_Å_xyz": "O 0.45 0.59 -0.09; O -0.45 -0.59 0.09; Zn 0.74 -2.04 -0.67; Zn -2.15 0.13 -0.71; Zn -0.75 -1.03 2.06; Zn 0.93 1.63 1.64; In 2.63 0.11 -0.45; Zn 0.24 0.22 -2.72; O 0.92 -0.10 2.62; O 1.66 -1.00 -2.07; O 2.28 -1.78 0.56; O -1.60 0.61 -2.46; O 2.44 2.05 0.44; O -2.39 0.03 2.33; O -2.86 1.87 0.00; O -0.61 -3.36 -0.46; O -0.61 2.75 2.03", "its_own_atoms'_wavenumbers_cm⁻¹": [852, 462, 441, 368, 313, 258], "formation_energy_eV": {"r²SCAN": 0.78, "HSE06": 1.01, "DD-PBE0": 1.0, "HISS": 0.93, "HSE06, relaxed": 1.0}, "to_add_for_a_free_energy_eV": {"against": "0.2 bar of O₂"}}, {"charge": "−1", "starting_structures": "10, of which 8 spread the hole over many atoms", "its_anions": [{"atom": "O", "its_metals_(and_how_many_O_each_has)": "Zn at 2.07 Å (4 O), In at 2.10 Å (5 O), In at 2.22 Å (5 O)", "Bader_charge_e": -1.06, "spin": 0.39}], "atoms_with_at_least_0.1_of_the_hole's_spin": [{"atom": "O", "its_metals_(and_how_many_O_each_has)": "Zn at 2.05 Å (4 O), Zn at 2.07 Å (4 O), In at 2.11 Å (4 O)", "Bader_charge_e": -0.99, "spin": 0.48, "is_the_defect's_own_atom": false}, {"atom": "O", "its_metals_(and_how_many_O_each_has)": "Zn at 2.07 Å (4 O), In at 2.10 Å (5 O), In at 2.22 Å (5 O)", "Bader_charge_e": -1.06, "spin": 0.39, "from_the_first_Å": 2.31, "is_the_defect's_own_atom": true}], "from_the_chosen_site_Å": 3.13, "film's_change": {"furthest_move": "Zn by 1.84 Å", "move_over_0.5_Å": "4 Zn and 8 O", "bonds_broken": "3 In–O and 7 Zn–O", "bonds_made": "2 In–O and 9 Zn–O"}, "atoms_within_3.5_Å_xyz": "O 0.00 0.00 0.00; Zn -1.86 -0.77 -0.49; In 0.76 1.87 -0.58; In 1.70 -1.42 -0.13; O -0.64 0.88 2.03; Zn -0.72 -1.18 2.11; O 0.40 -2.54 1.07; O -2.59 1.08 -0.51; O 1.74 -1.15 -2.16; O 2.94 -0.01 0.84; O 0.08 1.59 -2.65; O -1.64 -0.95 -2.44; In -2.28 2.01 1.33; Zn 2.13 -0.40 2.56; O 1.35 2.81 1.30; O -2.19 -2.60 -0.16; Zn 0.00 -2.10 -2.69", "formation_energy_eV": {"r²SCAN": 0.63, "HSE06": 0.92, "DD-PBE0": 0.61, "HISS": 0.67, "HSE06, relaxed": 0.88}, "of_which_the_images'_correction_in_r²SCAN_eV": 0.07, "the_hole_as_it_relaxed_in_HSE06_directly,_with_that_method's_lengths_and_spins": {"its_anions": [{"atom": "O", "its_metals_(and_how_many_O_each_has)": "Zn at 2.09 Å (4 O), In at 2.09 Å (5 O), In at 2.24 Å (5 O)", "spin": 0.45}], "atoms_with_at_least_0.1_of_the_hole's_spin": [{"atom": "O", "its_metals_(and_how_many_O_each_has)": "Zn at 2.08 Å (4 O), In at 2.09 Å (4 O), Zn at 2.09 Å (4 O)", "spin": 0.5, "is_the_defect's_own_atom": false}, {"atom": "O", "its_metals_(and_how_many_O_each_has)": "Zn at 2.09 Å (4 O), In at 2.09 Å (5 O), In at 2.24 Å (5 O)", "spin": 0.45, "from_the_first_Å": 2.22, "is_the_defect's_own_atom": true}], "from_the_chosen_site_Å": 3.14, "from_the_other_charges'_forms_Å": {"0": 5.0, "−2": 0.2}, "film's_change": {"furthest_move": "Zn by 1.85 Å", "move_over_0.5_Å": "5 Zn and 8 O", "bonds_broken": "4 In–O and 7 Zn–O", "bonds_made": "2 In–O and 9 Zn–O"}, "formation_energy_eV": {"HSE06, relaxed": 0.88}, "notes": ["This is from a second start. From the first, which isn't counted, the hole went to an O 7.0 Å away, where it lies 0.33 eV higher."]}}, {"charge": "−2", "starting_structures": "39", "it_is": "an oxide ion", "its_anions": [{"atom": "O", "its_metals_(and_how_many_O_each_has)": "Zn at 2.04 Å (4 O), In at 2.10 Å (5 O), Zn at 2.15 Å (5 O), In at 2.16 Å (5 O)", "Bader_charge_e": -1.27}], "from_the_chosen_site_Å": 3.1, "film's_change": {"furthest_move": "Zn by 1.40 Å", "move_over_0.5_Å": "5 Zn, 8 O and 1 In", "bonds_broken": "4 In–O and 6 Zn–O", "bonds_made": "2 In–O and 9 Zn–O"}, "atoms_within_3.5_Å_xyz": "O 0.00 0.00 0.00; Zn -1.87 -0.63 -0.54; In 0.68 1.91 -0.54; Zn -0.60 -0.88 1.86; In 1.69 -1.34 -0.20; O 0.45 -2.48 1.04; O -0.81 1.16 2.37; O -2.55 1.24 -0.51; O 1.77 -1.04 -2.24; O 2.97 0.06 0.77; O -1.67 -0.80 -2.50; O 0.04 1.70 -2.65; Zn 2.14 -0.19 2.50; O -2.20 -2.48 -0.25; Zn -0.02 -1.95 -2.72; In -2.26 2.19 1.33; O 1.30 2.91 1.31", "its_own_atoms'_wavenumbers_cm⁻¹": [506, 454, 324], "formation_energy_eV": {"r²SCAN": -0.1, "HSE06": -0.22, "DD-PBE0": -0.85, "HISS": -1.03, "HSE06, relaxed": -0.29}, "of_which_the_images'_correction_in_r²SCAN_eV": 0.34, "to_add_for_a_free_energy_eV": {"against": "0.2 bar of O₂"}}], "between_the_charges'_forms_in_r²SCAN_Å": {"0 and −1": 5.0, "0 and −2": 5.0, "−1 and −2": 0.2}, "levels_from_the_conduction_edge_eV": {"(0/−2)": {"r²SCAN": -0.44, "HSE06": -0.61, "DD-PBE0": -0.92, "HISS": -0.98, "HSE06, relaxed": -0.65}, "(0/−1)": {"r²SCAN": -0.15, "HSE06": -0.08, "DD-PBE0": -0.39, "HISS": -0.26, "HSE06, relaxed": -0.12}, "(−1/−2)": {"r²SCAN": -0.73, "HSE06": -1.15, "DD-PBE0": -1.46, "HISS": -1.7, "HSE06, relaxed": -1.17}}, "those_levels_over_the_valence_edge_eV": {"(0/−2)": {"r²SCAN": 0.39, "HSE06": 1.32, "DD-PBE0": 1.72, "HISS": 1.83, "HSE06, relaxed": 1.34}, "(0/−1)": {"r²SCAN": 0.69, "HSE06": 1.85, "DD-PBE0": 2.25, "HISS": 2.55, "HSE06, relaxed": 1.87}, "(−1/−2)": {"r²SCAN": 0.1, "HSE06": 0.79, "DD-PBE0": 1.18, "HISS": 1.11, "HSE06, relaxed": 0.81}}, "correlation_energy_U,_the_second_electron's_level_less_the_first's_eV": {"r²SCAN": -0.58, "HSE06": -1.07, "DD-PBE0": -1.08, "HISS": -1.44, "HSE06, relaxed": -1.05}, "stablest_of_these_charges_at_the_conduction_edge,_before_any_hop": {"r²SCAN": "−2", "HSE06": "−2", "DD-PBE0": "−2", "HISS": "−2", "HSE06, relaxed": "−2"}, "those_methods_agree_on_it": true, "notes": ["At charge −1, the film doesn't go back once the defect is undone, but in r²SCAN stays 0.41 eV over where it began.", "At charge −2, the film doesn't go back once the defect is undone, but in r²SCAN stays 0.46 eV over where it began."], "note_on_the_runs": "A run of rough relaxations has up to four, with the time of all and the steps of the longest.", "run_times": ["rough r²SCAN relaxations of a search, in our DFT code, 41 runs (153 to 154 atoms): 162 to 1,085 s each on 4 vCPUs (AMD EPYC, Intel Xeon).", "relaxations with a learned potential, and not DFT, 2 runs (154 atoms): 6 s each on one shared H100.", "r²SCAN relaxation and single point, in our DFT code, 6 runs (153 to 154 atoms): 125 to 1,227 s each on 8 vCPUs (AMD EPYC, Intel Xeon).", "single points in HSE06, DD-PBE0, HISS, with the search for lower states, in our DFT code, 4 runs (154 atoms): 34 to 109 s each on one H100.", "HSE06 relaxation and single point, in our DFT code, 6 runs (154 atoms): 20 to 74 s each on one H100.", "r²SCAN force constants by finite differences, in our DFT code, 3 runs (153 to 154 atoms): 138 to 345 s each on 8 vCPUs (AMD EPYC).", "the molecule O₂ in each method, in our DFT code (2 atoms): 72 s on one H200.", "rough r²SCAN relaxations of a search, in our DFT code (153 atoms): 7 s on one H200.", "r²SCAN relaxation and single point, in our DFT code (153 atoms): 12 s on one H200.", "single points in HSE06, DD-PBE0, HISS, with the search for lower states, in our DFT code (153 atoms): 45 s on one H200.", "HSE06 relaxation and single point, in our DFT code (153 atoms): 32 s on one H200.", "single points in r²SCAN, HSE06, DD-PBE0, HISS, with the search for lower states, in our DFT code (153 atoms): 113 s on one H200.", "single points in HSE06, with the search for lower states, in our DFT code (153 atoms): 38 s on one H200."]}